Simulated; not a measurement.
{"subject": "Diffusion of one W adatom on Pd(100)", "series": ["Adatoms on Pd(100), in which the adatom changes", "W adatoms on metals' fcc (100) faces, in which the substrate's metal changes"], "substrate": "The cell has Pd₈₀ and one adatom, in 10.96 × 10.96 Å at 90°, and is 23.2 Å high. It was cut from the fcc crystal (a = 3.875 Å in PBEsol), with close-packed rows along x, and its lowest 32 atoms are held. The clean slab was relaxed in each semilocal method, also from one random shake, which found nothing lower by over 0.02 eV. No other reconstruction was tried, whatever the real face does.", "method": {"PBEsol": "Plane-wave PAW in the DFT code, with a cutoff of 420 eV (the middle of a smooth one), 3 × 3 k-points centred on Γ, Gaussian smearing of 0.15 eV extrapolated to zero, and a dipole correction. Spin is collinear, with a free moment. Each site and saddle is converged to 0.03 eV/Å on DFT's own forces, and each saddle's DFT curvature along its path is negative or nearly zero, unless a doubt says otherwise. Forces had an SCF tolerance of 1e-6 eV an atom, which is looser than the default. Each energy had the default, and the program's search for lower electronic states. In a magnetic slab that search keeps the order of the slab's moments.", "r²SCAN+rVV10": "Converged in the same way at its own lattice constant (+0.4%), with a cutoff of 450 eV. PBEsol's points didn't give its barriers, so it had a search of its own, from those paths.", "RPBE": "Converged in the same way at its own lattice constant (+2.7%), with a cutoff of 420 eV. PBEsol's points didn't give its barriers, so it had a search of its own, from those paths.", "search": "The learned potential PET-MAD-S v1.6.0, corrected to this case's 16 PBEsol points, proposed the structures. From 5 unlike places it found 1 site and traced 1 path between sites, and 2 exchanges with one surface atom, of which DFT followed the lowest if it came within about 0.6 eV of the hops. Every energy here is DFT's, but which sites a saddle joins, and the stability of each point in other directions, rest on that corrected potential.", "left_out": "The energies have no zero-point or thermal part, and no spin–orbit coupling. The cell is neutral, and the surface has no defects but those named."}, "known_errors": ["Against 87 measured barriers on flat faces, mostly of metals, r²SCAN+rVV10's median error is 26% (0.08 eV), more often too high than too low, which misses our mark of 20%. Between cases that share an adatom or a substrate and differ by over 0.1 eV, it has the right order in 169 of 186 pairs, with a mean error of 47% of the mean difference. The measurements have errors too, and those of different laboratories sometimes differ severalfold. On the 67 that all three have, the median errors are 25% in r²SCAN+rVV10, 26% in PBEsol and 19% in RPBE.", "Against 26 measured adsorption energies of metal atoms, nearly all on metals, r²SCAN+rVV10's median error is 26% (0.53 eV; always guessing the measured median gives 15%), and it binds too strongly in 21. That misses our mark of 10%.", "A harder search from other starts, begun on another potential, was made for 24 random cases of this sort. It changed none of 31 barriers by over 0.03 eV, and 2 more had a value in only one of the searches. Rearranged structures are only met by chance, and it met one over 0.1 eV below the usual search's lowest in 1 of those cases. In one its lowest site was 1.6 eV (20%) higher.", "In 15 random cases on flat metals, two more layers with a finer k-mesh and more vacuum changed barriers by a mean of 0.01 eV (2% of their mean size) and at most 0.03 eV, and adsorption energies by a mean of 0.04 eV (1% or less of their mean size) and at most 0.14 eV. In 1 case the larger cell gave no barrier. In one more the two cells' lowest sites were unlike structures, 2.8 eV apart.", "In 11 random cases on flat metals, a wider cell changed barriers by a mean of 0.01 eV (3% of their mean size) and at most 0.07 eV, and adsorption energies by a mean of 0.04 eV (1% of their mean size) and at most 0.11 eV. In one more the two cells' lowest sites were unlike structures, 1.1 eV apart."], "meanings": "An adsorption energy is from the clean slab and the free atom, and is negative where the atom binds. A barrier for hopping is the highest saddle on the lowest route that was found from the adatom's lowest site to a copy of it, less that site's energy. A structure counts as rearranged, and not as a site, if an atom of the slab has left its place, or if the adatom lies over 2 Å below where it would touch the slab from above (by covalent radii). In an exchange the adatom takes a surface atom's place, and that atom becomes the adatom. Its barrier also counts from the lowest site.", "doubts": ["Some of these results are doubtful; see the notes after them."], "energies_eV": {"barrier for hopping, in the easiest direction": {"PBEsol": 2.452, "r²SCAN+rVV10": 2.191}, "barrier for exchange with a surface atom": {"PBEsol": 0.065, "r²SCAN+rVV10": 0.0}, "adsorption energy": {"PBEsol": -7.767, "r²SCAN+rVV10": -6.667}, "energy after an exchange, from the adatom's lowest site": {"PBEsol": -1.659}, "adsorption energy in the rearranged structure": {"PBEsol": -9.426}}, "not_found": ["RPBE has no barrier for hopping in the easiest direction, as the starts that were followed sank or reacted on the learned potential. That is no proof that DFT has no site on the surface."], "agreement_between_methods": ["The barrier for hopping spans 0.261 eV among these 2 methods, or 11% of their mean size.", "The adsorption energy spans 1.100 eV among these 2 methods, or 15% of their mean size.", "Of the easiest hop and exchange, exchange is lower in PBEsol and r²SCAN+rVV10.", "They agree on the sign of each energy that more than one of them gives."], "rates_per_second": {"about": "At 25, 100, 250 and 400 °C, for crossing one copy of that saddle from the site that its barrier counts from, by transition-state theory with no tunnelling or recrossing. Every method takes PBEsol's prefactors, which treat the adatom alone, on a held slab, as a quantum harmonic oscillator. The prefactors haven't been checked against measurements, and an error of 0.1 eV in a barrier changes a rate 49-fold at 25 °C and 5.6-fold at 400 °C.", "hopping, in the easiest direction": {"prefactor": "3.9e12, 3.9e12, 3.9e12, 3.9e12 (from vibrations of 3.7, 4.9 and 4.9 THz at the site, and 4.8 and 4.8 THz across the saddle)", "PBEsol": "1.4e-29, 3.0e-21, 9.3e-12, 1.7e-6", "r²SCAN+rVV10": "3.6e-25, 1.0e-17, 3.0e-9, 1.5e-4", "fastest_over_slowest": "2.6e4, 3.4e3, 3.3e2, 90"}, "exchange with a surface atom": {"prefactor": "3.9e12, 3.9e12, 3.9e12, 3.9e12 (assumed to be that for hopping in the easiest direction, so these rates may be tenfold off or more)", "note": "The barrier is under 3 kT from 25 °C in PBEsol and r²SCAN+rVV10. The motion is then no longer by separate hops, and the rate is only a scale.", "PBEsol": "3.1e11, 5.2e11, 9.2e11, 1.3e12", "r²SCAN+rVV10": "3.9e12, 3.9e12, 3.9e12, 3.9e12", "fastest_over_slowest": "13, 7.5, 4.2, 3.1"}}, "routes_in_PBEsol": {"barrier for hopping, in the easiest direction": "Routes of this height span the whole plane. On the corrected potential one of them has 1 move, of 2.7 Å, and advances by (0.0, 2.7) Å.", "barrier for exchange with a surface atom": "On the corrected potential the Pd atom that is pushed out ends 3.5 Å from where the adatom was."}, "sites_and_saddles_in_PBEsol": {"lowest site": {"place": "a fourfold hollow", "nearest_neighbours_A": "4 Pd at 2.34, 1 Pd at 2.50", "height_over_the_clean_slab's_outermost_atom_A": 0.83, "most_displaced_atom_of_the_slab": "Pd, by 0.35 Å", "adatom's_Bader_charge_e": 0.99, "adatom's_Hirshfeld_moment_muB": 0.0, "change_in_the_work_function_eV": -0.2, "atoms_around_the_adatom_A": "W 0.00 0.00 0.00; Pd -1.58 -1.59 -0.65; Pd -1.58 1.59 -0.65; Pd 1.59 -1.58 -0.65; Pd 1.59 1.58 -0.65; Pd 0.00 0.00 -2.50; Pd -2.72 0.00 -2.67; Pd 0.00 -2.72 -2.67; Pd 0.00 2.72 -2.67; Pd 2.72 0.00 -2.67"}, "saddle of the hop": {"energy_over_the_lowest_site_eV": 2.452, "place": "a bridge", "nearest_neighbours_A": "2 Pd at 2.24", "height_over_the_clean_slab's_outermost_atom_A": 1.41, "most_displaced_atom_of_the_slab": "Pd, by 0.31 Å", "adatom's_Bader_charge_e": 0.77, "adatom's_Hirshfeld_moment_muB": 1.15, "cell's_moment_muB": 0.34, "change_in_the_work_function_eV": -0.4, "adatom's_rough_share_of_the_motion_along_the_path": 0.89, "atoms_around_the_adatom_A": "W 0.00 0.00 0.00; Pd -1.66 0.01 -1.51; Pd 1.66 -0.01 -1.51; Pd -1.35 -2.66 -1.27; Pd 1.36 2.66 -1.27; Pd -1.36 2.67 -1.28; Pd 1.37 -2.67 -1.28; Pd 0.00 -1.36 -3.27; Pd 0.00 1.36 -3.27"}, "saddle of the exchange": {"energy_over_the_lowest_site_eV": 0.065, "nearest_neighbours_A": "4 Pd at 2.34, 1 Pd at 2.36", "height_over_the_clean_slab's_outermost_atom_A": 0.46, "most_displaced_atom_of_the_slab": "Pd, by 0.49 Å", "adatom's_Bader_charge_e": 1.08, "adatom's_Hirshfeld_moment_muB": 0.0, "change_in_the_work_function_eV": -0.03, "adatom's_rough_share_of_the_motion_along_the_path": 0.46, "atoms_around_the_adatom_A": "W 0.00 0.00 0.00; Pd -1.65 1.65 -0.18; Pd -1.65 -1.65 -0.18; Pd 1.65 1.65 -0.18; Pd 1.65 -1.65 -0.18; Pd 0.00 0.00 -2.36; Pd 0.00 2.68 -2.26; Pd -2.68 0.00 -2.26; Pd 0.00 -2.69 -2.26; Pd 2.69 0.00 -2.26"}, "end of the exchange": {"energy_over_the_lowest_site_eV": -1.659, "nearest_neighbours_A": "1 Pd at 2.43, 1 Pd at 2.52, 2 Pd at 2.56, 2 Pd at 2.58, 1 Pd at 2.61, 2 Pd at 2.72", "height_over_the_clean_slab's_outermost_atom_A": -0.2, "most_displaced_atom_of_the_slab": "Pd, by 2.30 Å, with its neighbours 1 W at 2.43, 2 Pd at 2.64 Å", "place": "in the place of the atom that it pushed out", "adatom's_Bader_charge_e": 1.22, "adatom's_Hirshfeld_moment_muB": 0.0, "change_in_the_work_function_eV": -0.27, "atoms_around_the_adatom_A": "W 0.00 0.00 0.00; Pd -1.05 1.05 1.92; Pd -1.33 1.33 -1.67; Pd 1.40 1.33 -1.69; Pd -1.33 -1.40 -1.69; Pd 2.56 -0.03 0.31; Pd 0.03 -2.56 0.31; Pd 1.40 -1.40 -1.70; Pd 0.11 2.71 0.23; Pd -2.71 -0.11 0.23; Pd 0.03 -0.03 -3.65; Pd -2.68 2.68 0.29; Pd 2.82 2.72 0.24; Pd -2.72 -2.82 0.24; Pd 2.78 -2.78 0.25"}}, "in_the_other_searches": {"r²SCAN+rVV10": {"lowest site": {"place": "a fourfold hollow", "nearest_neighbours_A": "4 Pd at 2.33, 1 Pd at 2.44", "size_of_the_adatom's_moment_muB": 0.16}, "saddle of the easiest hop": {"place": "a bridge", "nearest_neighbours_A": "2 Pd at 2.26", "size_of_the_adatom's_moment_muB": 1.87}}}, "clean_surface": {"work_function_eV": {"PBEsol": 5.24, "r²SCAN+rVV10": 5.14, "RPBE": 4.89}, "top_layer's_d_band_centre_from_the_Fermi_level_eV": {"PBEsol": {"Pd": -1.73}}, "largest_Hirshfeld_moment_of_an_atom_muB": {"PBEsol": 0.0, "r²SCAN+rVV10": 0.47, "RPBE": 0.32}}, "free_atom": {"moment_muB": {"PBEsol": 6.0, "r²SCAN+rVV10": 6.0, "RPBE": 6.0}, "note": "Each is that method's lowest state, while the real atom has 4 unpaired electrons (by ASE's table)."}, "notes_on_the_results": {"doubts": ["The search met a structure in which the atom has gone beneath the surface, or displaced or reacted with its atoms, and which is 1.66 eV lower in PBEsol and 1.75 eV lower in r²SCAN+rVV10. So any barriers are those of a metastable adatom. In PBEsol that structure is the exchange's end.", "The clean slab is magnetic in r²SCAN+rVV10 (up to 0.47 μB on an atom) and RPBE (up to 0.32 μB on an atom), but not in PBEsol. That magnetism may be an error of the functional, which its values then carry."]}, "run_times": ["r²SCAN+rVV10 relaxation of a bulk metal in the DFT code (1 atoms): 9 s on 8 vCPUs (AMD EPYC).", "r²SCAN+rVV10 relaxation of a clean slab (80 atoms): 1,175 s on 16 vCPUs (AMD EPYC).", "PBEsol relaxation of a bulk metal in the DFT code (1 atoms): 7 s on 8 vCPUs (AMD EPYC).", "PBEsol relaxation of a clean slab, 2 runs (80 atoms): 53 to 284 s each on 16 vCPUs (AMD EPYC).", "search for sites and paths on the learned potential PET-MAD-S v1.6.0 (81 atoms): 243 s on 8 vCPUs (Intel Xeon).", "PBEsol single points that steer the search in the DFT code, 3 runs (81 atoms): 217 to 262 s each on 16 vCPUs (AMD EPYC, Intel Xeon).", "search for sites and paths on the learned potential PET-MAD-S v1.6.0, corrected to the DFT points so far, 6 runs (81 atoms): 215 to 540 s each on 8 vCPUs (AMD EPYC, Intel Xeon).", "PBEsol points that settle a minimum, and its search for lower states, in the DFT code, 2 runs (81 atoms): 435 to 504 s each on 16 vCPUs (AMD EPYC).", "PBEsol points that settle a saddle, and its search for lower states, in the DFT code, 2 runs (81 atoms): 487 to 981 s each on 16 vCPUs (AMD EPYC).", "PBEsol single point of a clean slab, with the search for lower states, in the DFT code (80 atoms): 264 s on 16 vCPUs (AMD EPYC).", "PBEsol states of a free atom in the DFT code (1 atoms): 13 s on 8 vCPUs (AMD EPYC).", "PBEsol single points for the adatom's vibrations in the DFT code, 2 runs (81 atoms): 288 to 1,107 s each on 16 vCPUs (AMD EPYC, Intel Xeon).", "r²SCAN+rVV10 single point of a clean slab, with the search for lower states, in the DFT code (80 atoms): 378 s on 16 vCPUs (AMD EPYC).", "r²SCAN+rVV10 states of a free atom in the DFT code (1 atoms): 31 s on 8 vCPUs (AMD EPYC).", "r²SCAN+rVV10 points that settle a minimum, and its search for lower states, in the DFT code, 2 runs (81 atoms): 494 to 1,708 s each on 16 vCPUs (AMD EPYC).", "r²SCAN+rVV10 points that settle a saddle, and its search for lower states, in the DFT code, 2 runs (81 atoms): 1,738 to 2,012 s each on 16 vCPUs (Intel Xeon).", "RPBE relaxation of a bulk metal in the DFT code (1 atoms): 12 s on 8 vCPUs (AMD EPYC).", "RPBE relaxation of a clean slab, 2 runs (80 atoms): 61 to 484 s each on 16 vCPUs (AMD EPYC).", "RPBE single point of a clean slab, with the search for lower states, in the DFT code (80 atoms): 442 s on 16 vCPUs (AMD EPYC).", "RPBE states of a free atom in the DFT code (1 atoms): 13 s on 8 vCPUs (AMD EPYC).", "RPBE points that settle a minimum, and its search for lower states, in the DFT code (81 atoms): 4,262 s on 16 vCPUs (Intel Xeon).", "RPBE points that settle a saddle, and its search for lower states, in the DFT code, 2 runs (81 atoms): 863 to 1,411 s each on 16 vCPUs (AMD EPYC, Intel Xeon)."]}